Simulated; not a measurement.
{"formula": "SrIn2F6", "space_group": "C2/c", "property": "electric field gradients and quadrupole couplings", "method": {"name": "r²SCAN", "program": "dft", "known_error": "In our tests on 74 crystals, 83 quadrupole couplings of various elements lay typically 10% from the measured ones, and within 25% four times in five, though small ones can be far off."}, "notes": ["The gradients are for atoms at rest. Vzz is the tensor's principal value of largest size. A coupling is the size of eQVzz/h, for the isotope's tabulated quadrupole moment Q (Stone, IAEA, INDC(NDS)-0833, 2021). A site's number counts its element's sites in the structure's order.", "Spin–orbit coupling is left out, which can move the gradients at and beside In. In our tests it moved some heavy elements' by next to nothing, and Bi's in Bi₂Se₃ by over half.", "The remaining notes are on the crystal's structure and ground state.", "The gap of a halide in r²SCAN is typically 25 to 35% too narrow, by our tests."], "caution": "Some of these results are doubtful; see the notes after them.", "values": {"sites": {"Sr": {"Vzz_1e21_V_per_m2": 2.26, "asymmetry": 0.82, "isotope": "87Sr", "quadrupole_coupling_size_MHz": 16.7, "highest_NQR_line_MHz": 2.63}, "In": {"Vzz_1e21_V_per_m2": -20.6, "asymmetry": 0.55, "Vzz_axis": "towards a neighbouring F", "isotope": "115In", "quadrupole_coupling_size_MHz": 384, "highest_NQR_line_MHz": 62.4}, "F1": {"Vzz_1e21_V_per_m2": 7.57, "asymmetry": 0.17}, "F2": {"Vzz_1e21_V_per_m2": 7.38, "asymmetry": 0.11}, "F3": {"Vzz_1e21_V_per_m2": 9.2, "asymmetry": 0.09}}}, "structure": {"cell": {"a": 9.322, "b": 11.193, "c": 7.443, "beta": 109.47}, "sites": [["Sr", "4e", 0, 0.0627, 0.25], ["In", "8f", 0.1557, 0.4047, 0.3072], ["F", "8f", 0.1081, 0.0881, 0.595], ["F", "8f", 0.1841, 0.2214, 0.2917], ["F", "8f", 0.2118, 0.4879, 0.0733]], "relaxed_in": "r²SCAN", "starting_structure": "a calculated one from the Alexandria database"}, "ground_state": {"method": "r²SCAN", "program": "dft", "energy_above_hull_meV_per_atom": 91, "magnetic_order": "none"}, "notes_on_the_results": {"notes": ["By Löwdin's projections, In's p orbital along the axis of Vzz holds 0.53 electrons, and the two across it 0.26 each on average. These counts move charge from anions to cations, so they compare only between sites with like neighbours, and to about 0.03 electron. In our tests such counts followed large changes of a gradient, but not always those of about 10%.", "Where the asymmetry is near 1, Vzz's sign and axis say little."]}, "run_times": {"this_property": ["r²SCAN single point with electric field gradients (18 atoms, 5×5×5 k-mesh): 9 s on 16 vCPUs (AMD EPYC).", "r²SCAN single point (18 atoms, 5×5×5 k-mesh): 13 s on 16 vCPUs (AMD EPYC).", "Together these used 5.9 vCPU-minutes."]}}